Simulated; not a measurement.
{"formula": "SrAg3Au8", "space_group": "R3m", "property": "orbital make-up of the electronic states", "method": {"name": "r²SCAN, with Löwdin's projections of the states", "program": "our DFT code", "known_error": "In our tests on 61 crystals, our DFT code and VASP agreed within 0.05 eV on a centre and 1 point on a share nine times in ten, but another choice of orbitals often changes a share by 10 to 60% of itself, and typically moves a centre by 0.1 eV, or by 0.3 for an early metal's d and 0.7 for a metal's p."}, "notes": ["Our DFT code projects the states on free atoms' orbitals, made orthogonal by Löwdin's method, and our own script averages over energy, so counts and shares are approximate.", "A shell's centre is the mean energy of the middle 80% of its filled states, over all its element's atoms, and its marks are the means around their 10% and 90% points. Its count includes its share of the bonds, so a formally empty shell has one too.", "Energies are from the Fermi level, and states are counted down to −12 eV. A shell may have gaps between its marks, so its centre is a mean and needn't be a level. Weight in a distant band can pull a mark far out, and the centre too.", "Densities of states are of both spins, and are converged to about 5%, except beside narrow peaks and in dips. Those at the Fermi level are averaged over about 0.1 eV, so beside a steep edge they take in its tail.", "The empty d shell of Sr is projected on for the shares, and not for the counts.", "The d shell of Sr is wide enough to take in part of the neighbours' states, so its weight at the Fermi level can be too high.", "These states are calculated without spin–orbit coupling, which would split Au 5d."], "caution": "Some of these results are doubtful; see the notes after them.", "values": {"filled_shells": {"Ag 4d": {"electrons_per_atom": 9.9, "centre_eV": -4.26, "lower_mark_eV": -5.5, "upper_mark_eV": -3.2}, "Au 5d": {"electrons_per_atom": 9.8, "centre_eV": -4.55, "lower_mark_eV": -6.4, "upper_mark_eV": -2.8}}, "states_at_the_fermi_level_per_eV_per_atom": 0.23, "mean_states_per_eV_per_atom_in_ranges_from_the_fermi_level": {"−1.5 to 0 eV": 0.24, "−0.3 to 0 eV": 0.26, "0 to 0.3 eV": 0.23, "0 to 1.5 eV": 0.32}, "shares_at_the_fermi_level_percent": {"Au 5d": 18, "Sr 4d": 10, "Ag 4d": 2, "the rest": 70}, "states_at_the_fermi_level_per_eV_per_atom_of_its_element": {"Sr 4d": 0.27, "Ag 4d": 0.021, "Au 5d": 0.062}}, "structure": {"cell": {"a": 5.517, "c": 27.197}, "sites": [["Sr", "3a", 0, 0, 0], ["Ag", "3a", 0, 0, 0.1309], ["Ag", "3a", 0, 0, 0.4962], ["Ag", "3a", 0, 0, 0.6047], ["Au", "3a", 0, 0, 0.3128], ["Au", "3a", 0, 0, 0.8132], ["Au", "9b", 0.166, 0.834, 0.3987], ["Au", "9b", 0.1676, 0.8324, 0.8946]], "relaxed_in": "r²SCAN", "starting_structure": "a calculated one from the Alexandria database"}, "ground_state": {"method": "r²SCAN", "program": "our DFT code", "energy_above_hull_meV_per_atom": 64, "magnetic_order": "none"}, "notes_on_the_results": {"notes": ["Within 1.5 eV of the Fermi level the density of states, per eV and atom and averaged over about 0.1 eV, is highest (0.44) at +1.40 eV. Within 1.5 eV of the Fermi level it is lowest (0.22) at −0.75 eV.", "The rest of the states lies in shells that aren't named, such as most elements' outer s, or in no orbital, as between the atoms. At the Fermi level it is so large that the named shells are a poor description. Most metals' empty p shells aren't projected on, so their neighbours' counts and shares take in part of that weight."]}, "run_times": {"this_property": ["Our DFT code, r²SCAN single point with density of states, 2 runs (12 atoms, 8×8×8 k-mesh, 14×14×14 k-mesh for the density of states): 1.9 to 2.5 min each on 16 vCPUs (Intel Xeon).", "Of these, the runs added for the analysis of the shells (methods run: r²SCAN) used 30 vCPU-minutes.", "Of these, the runs added for the analysis of the Fermi level (methods run: r²SCAN) used 41 vCPU-minutes.", "A calculation may also rest on runs that weren't added for it."]}}